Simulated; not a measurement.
{"molecule": "Si(O)Me2", "what": "The cross section and rate for the ionisation of dimethyloxosilicon by electrons, with its polarisability, in the gas", "formula": "C2H6OSi", "ligands": {"Me": "methyl"}, "about": "Each species is calculated as one molecule in vacuum, in its lowest form found. Molecules are chosen to fill series, and some have never been made.", "series": ["The ions of M(O)Me2, in the gas", "The ions of Si(O)X2, in the gas", "The ions of Si(O)Meₙ, in the gas"], "method": {"structure": "The lowest form found of the neutral, a singlet, from starts that the learned potential OrbMol-v2 proposed. It was relaxed in ωB97X-D3(BJ), in PySCF.", "cross_section": "The binary-encounter-Bethe (BEB) model of Kim and Rudd (Phys. Rev. A 50, 3954), a formula with no fitted constant, on the binding and kinetic energies of Hartree–Fock orbitals from PySCF 2.15.1. Those are in def2-TZVP. The level with the largest share (97%) of the orbital that ωB97X-D3(BJ)'s ion lacks is moved to ωB97M-V's vertical ionisation energy, as is any that lies above that, and the others keep Hartree–Fock's energies, which are often too deep. The rates depend strongly on those levels, so they're rougher than the peak. It's the total over all the ions that a collision gives, but leaves out excitation followed by autoionisation. Orbitals of like energies are listed together. Atoms beyond Ne have that basis uncontracted, and SBKJC core potentials, after Huo and Kim (Chem. Phys. Lett. 319, 576). Ionisation from those cores is left out.", "on_G₀W₀'s_levels": "The same sum, on ωB97X-D3(BJ)'s orbitals in that basis, with their binding energies from PySCF's G₀W₀ (density-fitted, by analytic continuation), and with no level moved. Each estimates a band of the photoelectron spectrum, without spin–orbit coupling, though beyond about 20 eV a real band often breaks up into satellites. Levels that DFT puts deeper than 40 eV only keep DFT's energies, and are marked so. A level's make-up is Löwdin's, in the free atoms' orbitals.", "dipole_and_polarisability": "ωB97M-V without its VV10 term, in PySCF, with all electrons in x2c-TZVPPall and diffuse functions. The polarisability is the electronic part alone, from the dipole in small static fields."}, "checks_against_measurements": ["On 13 measured peak cross sections of main-group molecules (etchants, CO2 and halides of Si, Ga, Ge and Sn), BEB on Hartree–Fock's levels is off by a mean of 1.54 Å² (20.6%), and it misses the limits that were set beforehand (20% in values, 50% in their differences, and 85% of those with the right sign). Its mean signed error is -9.8%, and its largest is 3.71 Å². Its differences between related molecules are 38% off, and 10 of the 11 that are clearly not zero have the right sign. On those 13, BEB on G₀W₀'s levels is off by 22.7%, and misses the limits too. On 7 more (alcohols, oxides of nitrogen and C2H2), which are too few to judge, the two are off by 12.5% and 20.6%, or 16.1% and 19.5% with a rough value for SiMe4.", "The rates, and the cross sections away from the peak, aren't checked.", "On 240 measured photoelectron bands up to 20 eV, of 50 small closed-shell molecules with no metal (matched in order), G₀W₀ is off by a mean of 0.24 eV (1.6%) and at most 1.0 eV, which passes the limit of 3% that was set beforehand. On 58 measured first bands of closed shells, many with heavy atoms, G₀W₀ is off by a mean of 0.15 eV (1.3%) and at most 0.5 eV, which passes the limit of 3% that was set beforehand. Radicals' aren't checked.", "On 16 measured polarisabilities (of hydrides, halides, three metallocenes and OsO4), ωB97M-V is off by a mean of 0.31 Å³ (3.6%), which passes the limit of 6% that was set beforehand, as do its trends. It had no case like this one, so this counts as unchecked."], "vertical_ionisation_energy_eV": {"ωB97M-V": 9.79, "PBE0-D3(BJ)": 9.64, "r²SCAN-D4": 9.59, "B2GP-PLYP-D3(BJ)": 9.93, "CCSD(T)": 9.98}, "Hartree–Fock_orbitals_[binding_eV,kinetic_eV,electrons]": [[11.2, 50.8, 2, "moved to the ionisation energy"], [11.7, 47.6, 2], [13.3, 52.0, 2], [13.4, 33.3, 2], [15.7, 26.2, 4], [16.2, 25.5, 4], [17.1, 27.4, 2], [26.1, 33.5, 2], [26.8, 31.3, 2], [33.2, 71.2, 2], [305.7, 435.8, 4], [557.3, 794.6, 2]], "BEB_cross_section_Å²": {"10 eV": 0.0203, "12 eV": 0.254, "15 eV": 0.959, "20 eV": 3.07, "30 eV": 6.38, "50 eV": 9.25, "70 eV": 9.95, "100 eV": 9.78, "200 eV": 7.85, "500 eV": 4.63, "1000 eV": 2.81}, "its_peak": {"eV": 78, "Å²": 9.99}, "BEB_rate_coefficient_for_Maxwellian_electrons_m³_per_s": {"kT = 2 eV": {"value": 1.7e-16, "with_the_methods'_highest_and_lowest_ionisation_energies": [1.5e-16, 1.8e-16]}, "kT = 3 eV": {"value": 1.5e-15, "with_the_methods'_highest_and_lowest_ionisation_energies": [1.4e-15, 1.6e-15]}, "kT = 5 eV": {"value": 1.1e-14, "with_the_methods'_highest_and_lowest_ionisation_energies": [1.1e-14, 1.1e-14]}, "kT = 10 eV": {"value": 6.3e-14, "with_the_methods'_highest_and_lowest_ionisation_energies": [6.2e-14, 6.3e-14]}}, "on_G₀W₀'s_levels": {"G₀W₀_levels_[binding_eV,kinetic_eV,electrons,make-up]": [[10.1, 54.6, 2, "76% O 2p"], [10.9, 48.5, 2, "78% O 2p"], [11.9, 55.8, 2, "74% O 2p"], [12.6, 31.1, 2, "56% C 2p"], [14.9, 26.6, 4, "59% C 2p, 36% H 1s"], [15.3, 25.6, 4, "58% C 2p, 33% H 1s"], [15.9, 25.9, 2, "51% C 2p, 20% Si 3s"], [23.1, 34.4, 2, "52% C 2s, 37% H 1s"], [23.7, 32.3, 2, "50% C 2s, 33% H 1s"], [28.0, 71.2, 2, "74% O 2s"], [279.7, 435.4, 4, "99% C 1s", "DFT's"], [521.0, 793.9, 2, "100% O 1s", "DFT's"]], "BEB_cross_section_Å²": {"12 eV": 0.273, "15 eV": 1.19, "20 eV": 3.72, "30 eV": 7.34, "50 eV": 10.3, "70 eV": 11.0, "100 eV": 10.7, "200 eV": 8.53, "500 eV": 5.0, "1000 eV": 3.03}, "its_peak": {"eV": 75, "Å²": 11.0}, "BEB_rate_coefficient_for_Maxwellian_electrons_m³_per_s": {"kT = 2 eV": 1.9e-16, "kT = 3 eV": 1.8e-15, "kT = 5 eV": 1.3e-14, "kT = 10 eV": 7.2e-14}, "agreement": "Its first level, at 10.10 eV, is 3% above ωB97M-V's vertical ionisation energy. Its peak is 10% above that on Hartree–Fock's levels, and its rate at kT = 3 eV is 21% above theirs."}, "in_ωB97M-V": {"dipole_moment_D": 4.85, "mean_polarisability_Å³": 7.95}, "atoms_in_ωB97X-D3(BJ)_Å": "Si 0.000 0.000 0.000; O 0.127 -1.047 -1.094; C 0.524 -0.265 1.761; H 1.257 0.491 2.059; H 0.958 -1.257 1.889; H -0.335 -0.161 2.431; C -0.703 1.698 -0.261; H -0.978 1.845 -1.306; H -1.590 1.841 0.365; H 0.023 2.461 0.033", "run_times": ["ωB97X-D3(BJ) relaxations of a neutral species, with its vibrations, and its single points in four functionals and with spin–orbit coupling, and its ions at that structure, its Hartree–Fock orbitals and its dipole in small fields, in PySCF (10 atoms): 419 s on 4 vCPUs (AMD EPYC).", "ωB97X-D3(BJ) single points of a neutral and its cation, with the neutral's Hartree–Fock orbitals and G0W0 levels, in PySCF (10 atoms): 21 s on 4 vCPUs (AMD EPYC)."]}